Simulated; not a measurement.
{"formula": "Cs4CaPu3O12", "space_group": "Im-3m", "property": "band gap", "method": {"name": "HSE06, without phonons or spin–orbit coupling", "program": "dft", "known_error": "We have no test on such magnets, and in our tests on four magnetic dioxides of actinides HSE06 missed the measured gap by 0.3 eV on average."}, "notes": ["Whether the gap is direct is left open, since the calculated cell is nearly 4 copies of a smaller one, whose bands it folds together.", "HSE06 with spin–orbit coupling isn't set up here for magnets.", "Spin–orbit coupling, which is left out, splits a partly filled f shell, and may change this gap markedly.", "The remaining notes are on the crystal's structure and ground state.", "A partly filled 5f shell has several states in r²SCAN, and a calculation can end in one that is up to 0.1 eV per atom above the lowest, with another gap and another ranking of the magnetic orders.", "r²SCAN puts the filled 5f levels of plutonium too high and the empty ones too low, so the real gap may be much wider than r²SCAN's, as it was by 1.5 to 2 eV in our tests of three dioxides.", "The ground state's two gaps alone don't show whether spin–orbit coupling has inverted the bands.", "r²SCAN can choose the wrong magnetic order, or give one to a crystal that really has none."], "caution": "The crystal's structure or ground state is in some doubt; see the notes after the results.", "values": {"band_gap_eV": 1.87, "gap_type": null, "least_direct_gap_eV": null, "band_gap_with_spin_orbit_eV": null}, "structure": {"cell": {"a": 8.762}, "sites": [["Cs", "8c", 0.25, 0.25, 0.25], ["Ca", "2a", 0, 0, 0], ["Pu", "6b", 0, 0.5, 0.5], ["O", "12d", 0.25, 0, 0.5], ["O", "12e", 0.2815, 0, 0]], "relaxed_in": "r²SCAN", "starting_structure": "a calculated one from the Alexandria database"}, "ground_state": {"method": "r²SCAN", "program": "dft", "energy_above_hull_meV_per_atom": 43, "band_gap_eV": 0.36, "band_gap_with_spin_orbit_eV": 0.11, "magnetic_order": "ferromagnetic"}, "notes_on_the_results": {"notes": ["The remaining notes are on the crystal's structure and ground state.", "The ground state's moments on plutonium are the spins alone, without the orbital moments that spin–orbit coupling brings. The real moments on plutonium, and their order, may be quite different, or they may vanish."]}, "run_times": {"this_property": ["HSE06 single point with band energies, 2 runs (20 atoms, 3×3×3 k-mesh, bands at 4 k-points, spin-polarised): 2.1 to 3.8 min each on 16 vCPUs.", "PBEsol+U single point, 2 runs (20 atoms, 2×2×2 k-mesh, spin-polarised): 17 to 23 s each on 4 vCPUs (Intel Xeon).", "PBEsol+U search for the lowest filling of the orbitals (20 atoms, 2×2×2 k-mesh, spin-polarised, light settings): 3.8 min on 4 vCPUs (Intel Xeon).", "Together these used 1.9 vCPU-hours."]}}